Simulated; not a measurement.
{"formula": "ScTi5", "space_group": "C2/c", "property": "Bader charges", "method": {"name": "r²SCAN, with Bader's analysis of the density", "program": "our DFT code", "known_error": "In our tests on over 100 crystals, our DFT code's and VASP's mean charges of an element differed by 0.01 e in the median, and by about 0.3 e at most, in perchlorates, where our DFT code's match a calculation with all the electrons."}, "notes": ["Sites are numbered by element in the order of the structure's list, and are given only where an element's atoms differ by 0.05 e or more.", "A Bader charge is not an oxidation state: in a salt it's usually smaller, and in an alloy it also counts how the atoms share the space.", "Our own script averages the atoms' charges, and gives any maximum of the density on a bond between two like atoms of a non-metal or metalloid to those atoms.", "Electrons between the atoms, as in an electride, count as an atom's unless the density has a maximum there."], "caution": "The crystal's structure or ground state is in some doubt; see the notes after the results.", "structure": {"cell": {"a": 7.43, "b": 8.054, "c": 7.399, "beta": 102.04}, "sites": [["Sc", "4e", 0, 0.0836, 0.25], ["Ti", "4e", 0, 0.4229, 0.25], ["Ti", "8f", 0.1244, 0.2533, 0.6275], ["Ti", "8f", 0.24, 0.4141, 0.9978]], "relaxed_in": "r²SCAN", "starting_structure": "a calculated one from the Open Quantum Materials Database"}, "values": {"mean_charges_e": {"Sc": 1.01, "Ti": -0.2}, "charges_of_unlike_sites_e": {"Ti1": -0.58, "Ti2": 0.38, "Ti3": -0.59}, "mean_basin_volumes_Å3": {"Sc": 13.1, "Ti": 19.0}}, "ground_state": {"method": "r²SCAN", "program": "our DFT code", "energy_above_hull_meV_per_atom": 67, "magnetic_order": "antiferromagnetic", "kind_of_order_is_decided_in_this_method": false}, "notes_on_the_results": {"notes": ["The remaining notes are on the crystal's structure and ground state.", "Another structure of this formula, one built by analogy with a form of ScHf₅, in space group P-62m, lies 19 meV per atom below the crystal.", "The magnetic order is undecided, since the lowest states are too close to rank with confidence. DFT often gives a metal weak moments that the real one lacks, so this one's may not be real."]}, "run_times": {"this_property": ["Our DFT code, r²SCAN single point with Bader charges (12 atoms, 432 k-points, spin-polarised): 98 s on 16 vCPUs (AMD EPYC)."]}}